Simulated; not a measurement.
{"formula": "CuNiCoO4", "space_group": "C2/m", "property": "Bader charges", "method": {"name": "r²SCAN+U (U = 3 eV on Cu, 2.4 eV on Ni and 2.3 eV on Co), with Bader's analysis of the density", "program": "our DFT code", "known_error": "In our tests on over 100 crystals, our DFT code's and VASP's mean charges of an element differed by 0.01 e in the median, and by about 0.3 e at most, in perchlorates, where our DFT code's match a calculation with all the electrons."}, "notes": ["A Bader charge is not an oxidation state: in a salt it's usually smaller, and in an alloy it also counts how the atoms share the space.", "Our own script averages the atoms' charges, and gives any maximum of the density on a bond between two like atoms of a non-metal or metalloid to those atoms.", "Electrons between the atoms, as in an electride, count as an atom's unless the density has a maximum there.", "The remaining notes are on the crystal's structure and ground state.", "r²SCAN+U can choose the wrong magnetic order, or give one to a crystal that really has none.", "With a U, an order of the d orbitals can distort a crystal far more than it really does."], "caution": "The crystal's structure or ground state is in some doubt; see the notes after the results.", "values": {"mean_charges_e": {"Cu": 1.17, "Ni": 1.44, "Co": 1.52, "O": -1.03}, "mean_basin_volumes_Å3": {"Cu": 10.8, "Ni": 7.5, "Co": 7.1, "O": 10.4}}, "structure": {"cell": {"a": 9.827, "b": 5.818, "c": 5.655, "beta": 124.08}, "sites": [["Cu", "4i", 0.3731, 0, 0.6214], ["Ni", "4e", 0.25, 0.25, 0], ["Co", "2a", 0, 0, 0], ["Co", "2c", 0, 0, 0.5], ["O", "4i", 0.2335, 0, 0.2091], ["O", "4i", 0.2336, 0, 0.7463], ["O", "8j", 0.0132, 0.2194, 0.7631]], "relaxed_in": "r²SCAN+U (U = 3 eV on Cu, 2.4 eV on Ni and 2.3 eV on Co)", "starting_structure": "a calculated one from the Alexandria database"}, "ground_state": {"method": "r²SCAN+U", "program": "our DFT code", "energy_above_hull_meV_per_atom": 31, "magnetic_order": "ferrimagnetic"}, "notes_on_the_results": {"notes": ["The remaining notes are on the crystal's structure and ground state.", "The crystal's relaxation began in space group Imma with 14 atoms in the primitive cell, and didn't keep that symmetry.", "The crystal comes out as a metal with its U, which suits insulators: a U favours moments, and an order of charges or orbitals that would open a gap can be missed."]}, "run_times": {"this_property": ["Our DFT code, r²SCAN+U single point with Bader charges (14 atoms, 700 k-points, spin-polarised): 1.8 min on 16 vCPUs (AMD EPYC)."]}}